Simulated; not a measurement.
{"formula": "Bi2FeGaO6", "space_group": "P2_1/c", "property": "electric field gradients and quadrupole couplings", "method": {"name": "r²SCAN+U (U = 2.5 eV on Fe)", "program": "dft", "known_error": "In our tests on 74 crystals, none a known magnet or with a U, 83 quadrupole couplings lay typically 10% from the measured ones, but small ones can be far off, and in four salts with nearly degenerate d orbitals Fe's Mössbauer splittings were mostly 1.6 to 3 times too large."}, "notes": ["The gradients are for atoms at rest. Vzz is the tensor's principal value of largest size. A coupling is the size of eQVzz/h, for the isotope's tabulated quadrupole moment Q (Stone, IAEA, INDC(NDS)-0833, 2021, and for Bi arXiv:2503.19488). A site's number counts its element's sites in the structure's order. The gradients are calculated with harder PAW data than usual, which can change the gradients at elements other than Bi by about a tenth.", "Spin–orbit coupling is left out, which can move the gradients at and beside Bi. In our tests it moved some heavy elements' by next to nothing, and Bi's in Bi₂Se₃ by over half.", "The remaining notes are on the crystal's structure and ground state.", "In our tests on oxides, the gap in r²SCAN with a U missed measured ones by 0.5 eV on average, and was about as often too wide as too narrow.", "With spin–orbit coupling a gap in r²SCAN+U is usually too narrow, so it needn't be nearer the real one than the gap without.", "r²SCAN+U can choose the wrong magnetic order, or give one to a crystal that really has none."], "caution": "Some of these results are doubtful; see the notes after them.", "structure": {"cell": {"a": 5.424, "b": 5.626, "c": 9.482, "beta": 124.83}, "sites": [["Bi", "4e", 0.2418, 0.0481, 0.7495], ["Fe", "2a", 0, 0, 0], ["Ga", "2d", 0.5, 0, 0.5], ["O", "4e", 0.1551, 0.1979, 0.4562], ["O", "4e", 0.2612, 0.7032, 0.4554], ["O", "4e", 0.3451, 0.0259, 0.2526]], "relaxed_in": "r²SCAN+U (U = 2.5 eV on Fe)", "starting_structure": "a calculated one from the Alexandria database"}, "values": {"sites": {"Bi": {"Vzz_1e21_V_per_m2": -14.3, "asymmetry": 0.01, "Vzz_axis": "at 44° to its shortest bond (to O)", "isotope": "209Bi", "quadrupole_coupling_size_MHz": 146, "highest_NQR_line_MHz": 24.3}, "Fe": {"Vzz_1e21_V_per_m2": 0.54, "asymmetry": 0.44}, "Ga": {"Vzz_1e21_V_per_m2": 0.4, "asymmetry": 0.91, "isotope": "69Ga", "quadrupole_coupling_size_MHz": 1.66, "highest_NQR_line_MHz": 0.937}, "O1": {"Vzz_1e21_V_per_m2": 3.04, "asymmetry": 0.21, "isotope": "17O", "quadrupole_coupling_size_MHz": 1.88, "highest_NQR_line_MHz": 0.56}, "O2": {"Vzz_1e21_V_per_m2": 3.21, "asymmetry": 0.14, "isotope": "17O", "quadrupole_coupling_size_MHz": 1.99, "highest_NQR_line_MHz": 0.594}, "O3": {"Vzz_1e21_V_per_m2": -3.36, "asymmetry": 0.47, "isotope": "17O", "quadrupole_coupling_size_MHz": 2.08, "highest_NQR_line_MHz": 0.6}}}, "ground_state": {"method": "r²SCAN+U", "program": "dft", "energy_above_hull_meV_per_atom": 57, "magnetic_order": "antiferromagnetic"}, "notes_on_the_results": {"notes": ["Among the atoms of Bi, Vzz lies along 2 different directions.", "By Löwdin's projections, Bi's p orbital along the axis of Vzz holds 0.54 electrons, and the two across it 0.51 each on average. These counts move charge from anions to cations, so they compare only between sites with like neighbours, and to about 0.03 electron. In our tests an imbalance of under 0.2 electron followed the gradient poorly.", "The gradients are those of the magnetic state, whose order, uneven filling of the orbitals or slight distortion can give a site a gradient or an asymmetry that the structure's symmetry forbids. Where it makes a site's atoms differ, the largest is given. Vzz runs from +0.52 to +0.54 at Fe. An NQR line leaves out the hyperfine field of that order, which would split it.", "Where the asymmetry is near 1, Vzz's sign and axis say little.", "The remaining notes are on the crystal's structure and ground state.", "Another structure of this formula, one from the Materials Project in space group P1, lies 35 meV per atom below the crystal.", "The ground state's band edges weren't searched for again with spin–orbit coupling, so its gap with that may be too wide."]}, "run_times": {"this_property": ["r²SCAN+U single point with electric field gradients (40 atoms, 96 k-points, spin-polarised, 800 eV cutoff): 2.8 min on 32 vCPUs (AMD EPYC).", "r²SCAN+U single point (40 atoms, 96 k-points, spin-polarised): 1.8 min on 16 vCPUs (AMD EPYC).", "Together these used 2.0 vCPU-hours."]}}